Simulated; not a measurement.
{"film": "amorphous In–Zn oxide (In:Zn = 2:1)", "defect": "one added H", "method": "Plane-wave PAW DFT in VASP 6.6.1, with the potentials In_d, Ga_d_GW, Zn, O and H, at 450 eV, in a periodic amorphous cell of about 72 metal atoms, made self-consistent at the one k-point (¼, ¼, ¼). Each run begins with a rough one in PBEsol, which in a charged cell gives a BRMIX warning, as it starts from neutral atoms. Every run is a single point at a structure that r²SCAN relaxed in our DFT code, in a cell that a learned potential had quenched. A defect's structure is a minimum from a search about one site. It needn't be the lowest there, nor its charge the stable one. The cell has one defect for about 100 O, and a uniform background cancels any charge. Its O are matched to the perfect film's by the least movement, which also names any vacant site, and a distance from the defect is from the nearest of that site and its H. r²SCAN and LAK are meta-GGAs, and HSE06 is a screened hybrid. A quadrupole coupling, as NMR sees it, is C_Q = eQV_zz/h, where V_zz is the largest principal value in size of the electric field gradient at the nucleus, with the atoms at rest and no spin. η is that tensor's asymmetry, from 0 to 1, and near 1 the sign of C_Q means little. Q is 2.85783 for ²H, −25.58 for ¹⁷O, 772 for ¹¹⁵In, 107 for ⁷¹Ga and 122 for ⁶⁷Zn, in mb (Pyykkö, Mol. Phys. 116, 1328, 2018), the last good to 8%. The cores are frozen, so their polarisation is left out. The atoms described are any H, any hydroxyl's O, the nearest metal to any H on metal and, where electrons are trapped, the nearby metal or pair of metals whose spheres gain most s electrons in r²SCAN. Beside an H, those must also match the metals that hold the electrons in our DFT code. If that leaves no O or no metal, the most changed one is added, which is that within 4 Å whose 1s level the defect moves most, up or down. In, Ga and Zn count as bonded to O within 2.65, 2.35 and 2.5 Å, and to H within 2.45, 2.2 and 2.25, and H to O within 1.3.", "film's_making": "The film is modelled by 8 cubic, periodic and stoichiometric cells of 168 atoms, with no surface and no hydrogen of their own. A learned potential cooled each from a melt, at 30 K/ps from 1,900 to 700 K, at no pressure. Most compositions were cooled more slowly, but those like this one then tend to crystallise. r²SCAN relaxed the cells to zero pressure, though a cube keeps a shear stress of about 1 GPa, and aged them: it put a vacancy (neutral, and +2) or a proton at each O, or a hydride beside each metal atom, relaxed, undid that and relaxed again, and kept any form that was over 0.04 eV lower with no O–O or metal–metal bond. A wider search can still find lower ones. A sputtered or ALD film isn't made so, and its structure may differ.", "known_errors": "Against PySCF's r²SCAN with all electrons in 11 small molecules, the gradients at In, Ga and Zn were on average 10 to 12% too small with the usual potentials, and 2 to 4% with semicore ones, which free the next s and p shells. With either they were about 4% too small at O, and 3% too large at H. In four cells of amorphous InGaZnO₄, semicore potentials raised In's by 10%, Ga's by 9% and Zn's by 4%. No value here is corrected for that. In five defects' cells with the usual potentials, a cutoff of 600 eV or four k-points moved an element's in r²SCAN by under 1% on average. No larger cell was tried, and no second code has repeated a film.", "lab_check": "Against seven measured couplings of Zn, Ga and O in crystalline oxides and hydroxides, r²SCAN's median miss was 20%, which misses our bar of 15%, LAK's 20% and HSE06's 18%. r²SCAN's were 20 to 26% too small at three Ga, 43% at the one Zn, and up to 17% too large at three O. With semicore potentials, which we tried afterwards, its median miss was 18%. We found none at In or H, or in a film.", "series": "Quadrupole couplings: added H atoms in amorphous In–Zn oxide (In:Zn = 2:1)", "cell": {"name": "cell 8, site 113", "atoms_with_no_defect": "In48 Zn24 O96", "side_Å": 13.08, "film's_density_g/cm³": 6.48}, "charge": "−1", "hydrogen_is": "a hydroxyl", "atoms_within_4_Å_of_the_defect_or_described_below,_by_their_numbers_in_this_cell,_xyz_in_Å": "H 168: 0.00 0.00 0.00; O 132: -0.44 0.82 -0.25; Zn 51: -2.37 0.33 0.03; O 104: 0.67 0.91 2.20; In 33: 1.02 2.27 0.50; O 115: 1.70 -1.75 -1.24; O 122: -2.09 -1.48 -1.03; O 82: 2.37 1.22 -0.83; O 113: -2.05 -0.24 1.90; Zn 54: 1.70 0.11 -2.24; Zn 59: -0.67 1.59 -2.25; Zn 62: 2.23 -1.66 0.69; In 35: -0.32 -2.21 -1.93; O 153: -0.16 -0.19 -2.97; In 26: -0.25 -0.96 2.87; O 80: 0.67 -2.41 1.74; O 130: -2.59 1.36 -1.80; O 123: 0.42 3.12 -1.43; In 40: -1.73 1.75 2.67; O 159: 3.59 -0.39 1.43; In 16: -1.51 4.41 1.91", "about_this_form": ["A wider search in r²SCAN has since found a lower form at this site and charge.", "In r²SCAN this form's highest filled level lies over the conduction edge or within 0.3 eV of it, so in a larger cell the band may take its electrons.", "Its H is bonded as at charge +1, and metals nearby trap the two further electrons. Except in Ga-rich films with no In, such forms nearly always lie over their site's form at +1 in HSE06, even with the Fermi level at the conduction edge.", "The film doesn't go back once this defect is undone, so its changes include a lasting rearrangement."], "nuclei": [{"nucleus": "²H of atom 168", "is": "a hydroxyl's H", "neighbours_(and_how_many_O_each_metal_has)": "nearest O at 0.965 and 2.47 Å; its O has Zn at 2.01 Å (5 O), Zn at 2.15 Å (5 O), In at 2.19 Å (6 O)", "C_Q_MHz": {"r²SCAN": 0.306, "LAK": 0.307, "HSE06": 0.309}, "η": {"r²SCAN": 0.04, "LAK": 0.04, "HSE06": 0.04}}, {"nucleus": "¹⁷O of atom 132", "is": "a hydroxyl's O", "neighbours_(and_how_many_O_each_metal_has)": "Zn at 2.01 Å (5 O), Zn at 2.15 Å (5 O), In at 2.19 Å (6 O); H at 0.965 Å", "from_the_defect_Å": 0.96, "in_the_perfect_film": "Zn at 1.99 Å (4 O), In at 2.14 Å (6 O), In at 2.15 Å (4 O), In at 2.29 Å (6 O)", "moved_from_there_Å": 2.32, "in_the_perfect_film_in_r²SCAN": {"C_Q_MHz": -1.95, "η": 0.75}, "C_Q_MHz": {"r²SCAN": -7.53, "LAK": -7.92, "HSE06": -7.49}, "η": {"r²SCAN": 0.45, "LAK": 0.4, "HSE06": 0.47}}, {"nucleus": "¹¹⁵In of atom 40", "is": "a metal with a share of the trapped electrons", "neighbours": "O at 2.15, 2.15, 2.19 and 2.59 Å; nearest metal In at 2.78 Å", "from_the_defect_Å": 3.63, "in_the_perfect_film": "O at 2.12, 2.13, 2.14, 2.17, 2.21 and 2.41 Å; nearest metal Zn at 2.93 Å", "moved_from_there_Å": 0.26, "s_electrons_gained_in_r²SCAN": 0.18, "in_the_perfect_film_in_r²SCAN": {"C_Q_MHz": -138, "η": 0.99}, "C_Q_MHz": {"r²SCAN": -384, "LAK": -401, "HSE06": -410}, "η": {"r²SCAN": 0.56, "LAK": 0.52, "HSE06": 0.55}}, {"nucleus": "¹¹⁵In of atom 16", "is": "a metal with a share of the trapped electrons", "neighbours": "O at 2.05, 2.08 and 2.14 Å; nearest metal In at 2.78 Å", "from_the_defect_Å": 5.04, "in_the_perfect_film": "O at 2.03, 2.08, 2.10 and 2.15 Å; nearest metal In at 3.07 Å", "moved_from_there_Å": 0.29, "s_electrons_gained_in_r²SCAN": 0.06, "in_the_perfect_film_in_r²SCAN": {"C_Q_MHz": -329, "η": 0.48}, "C_Q_MHz": {"r²SCAN": -200, "LAK": -197, "HSE06": -214}, "η": {"r²SCAN": 0.88, "LAK": 0.86, "HSE06": 0.85}}], "other_atoms_within_4_Å": {"columns": "the atom (and its neighbours), its distance from the defect in Å, C_Q in MHz in the perfect film in r²SCAN, the same here in r²SCAN, LAK and HSE06, and η here in r²SCAN", "rows": ["Zn 51 (5 O, was 4 O) 2.40 30.9 27.5 28.1 27.4 0.07", "O 104 (In4) 2.47 2.17 3.20 2.94 3.40 0.43", "In 33 (6 O) 2.54 191 125 124 130 0.74", "O 115 (InZn3) 2.74 2.47 2.70 2.67 2.73 0.28", "O 122 (In3Zn, was In3) 2.76 3.84 2.85 2.67 3.04 0.65", "O 82 (In3Zn) 2.79 2.82 2.66 2.54 2.73 0.52", "O 113 (In3Zn) 2.81 -2.44 1.78 -1.68 1.86 0.98", "Zn 54 (5 O) 2.81 -22.7 -22.6 -23.1 -23.5 0.23", "Zn 59 (5 O, was 4 O) 2.84 -14.9 -9.6 -9.8 -9.8 0.66", "Zn 62 (4 O) 2.87 11.0 11.3 11.7 11.5 0.50", "In 35 (5 O) 2.96 -131 -128 -126 -136 0.51", "O 153 (In2Zn2) 2.98 2.62 2.29 2.19 2.39 0.85", "In 26 (6 O) 3.04 -283 -219 -217 -232 0.70", "O 80 (In2Zn) 3.05 4.61 4.16 3.79 4.46 0.08", "O 130 (In2Zn2) 3.43 1.58 2.73 2.55 2.93 0.97", "O 123 (In3Zn) 3.46 2.54 -2.47 -2.26 -2.68 0.46", "O 159 (In3Zn) 3.89 1.83 1.93 1.90 1.90 0.90"]}, "run_times": ["r²SCAN ground state, with core levels and field gradients, in VASP, 2 runs (168 to 169 atoms): 731 to 753 s each on 16 vCPUs (AMD EPYC, Intel Xeon).", "LAK ground state, with core levels and field gradients, in VASP (169 atoms): 805 s on 16 vCPUs (AMD EPYC).", "HSE06 ground state, with core levels and field gradients, in VASP (169 atoms): 2,641 s on 16 vCPUs (AMD EPYC)."]}